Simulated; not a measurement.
{"formula": "Mn3PaO6", "space_group": "P1", "property": "magnetic ground state among collinear orders", "method": {"name": "r²SCAN+U (U = 1.7 eV on Mn)", "program": "dft", "known_error": "On oxides and halides with a U in our tests, it told rightly whether a magnet has a net moment or is an antiferromagnet in 158 of 184, missed measured ordered moments by 0.3 μB on average, and gave an order to 10 of 11 that really have none."}, "notes": ["The moments are spins alone, and a site's is that within a sphere whose radius is about 0.4 of its atom's shortest bond.", "A label such as Mn1 counts that element's sites, in the structure's order.", "The values with spin–orbit coupling rest on a further run, with no atom moved and the spins started along c. All the others leave it out.", "Few compounds of Pa have been made, so a missing competing phase is likelier than usual.", "In our tests on oxides of divalent Mn or Ni, the gap in r²SCAN with a U was mostly too narrow, by up to 1.8 eV.", "With a U, an order of the d orbitals can distort a crystal far more than it really does."], "caution": "Some of these results are doubtful; see the notes after them.", "structure": {"cell": {"a": 5.359, "b": 5.46, "c": 5.684, "alpha": 61.67, "beta": 89.15, "gamma": 61.54}, "sites": [["Mn", "1a", 0, 0, 0], ["Mn", "1a", 0.211, 0.5667, 0.631], ["Mn", "1a", 0.4804, 0.0182, 0.4623], ["Pa", "1a", 0.6997, 0.5906, 0.1043], ["O", "1a", 0.1046, 0.1003, 0.2606], ["O", "1a", 0.2781, 0.0831, 0.8042], ["O", "1a", 0.405, 0.4776, 0.3124], ["O", "1a", 0.6069, 0.5055, 0.7917], ["O", "1a", 0.801, 0.8267, 0.2762], ["O", "1a", 0.9073, 0.8194, 0.8115]], "relaxed_in": "r²SCAN+U (U = 1.7 eV on Mn)", "starting_structure": "a calculated one from the Alexandria database"}, "values": {"magnetic_order": "antiferromagnetic", "kind_of_order_is_decided_in_this_method": true, "net_moment_μB_per_formula_unit": 0.0, "site_moments_μB": {"Mn1": [3.43, -3.43], "Mn2": [4.2, -4.2], "Mn3": [4.06, -4.06], "O3": [0.04, -0.04]}, "with_spin_orbit": {"sizes_of_spin_moments_μB": {"Mn": {"from": 3.43, "to": 4.2}}}, "without_it_on_the_same_k_points": {"sizes_of_spin_moments_μB": {"Mn": {"from": 3.43, "to": 4.2}}}, "list_of_orders_from_another_structure_or_filling": [{"order": "spins opposed in all of the Mn–Mn pairs at 3.04 Å, all at 3.21 Å, none at 3.93 Å and none at 3.97 Å", "energy_meV_per_magnetic_atom": -11.1}, {"order": "parallel spins", "energy_meV_per_magnetic_atom": 0}, {"order": "the ground state's order (spins opposed in none of the Mn–Mn pairs at 3.04 Å, 1/3 at 3.21 Å, 1/3 at 3.93 Å and 1/3 at 3.97 Å)", "energy_meV_per_magnetic_atom": 15.1}, {"order": "spins opposed in all of the Mn–Mn pairs at 3.04 Å, 2/3 at 3.21 Å, 1/3 at 3.93 Å and 1/3 at 3.97 Å", "energy_meV_per_magnetic_atom": 17.4}]}, "ground_state": {"method": "r²SCAN+U", "program": "dft", "energy_above_hull_meV_per_atom": 86}, "notes_on_the_results": {"notes": ["By their coarse meshes of k-points, the list's energies can be several meV off.", "The runs in the list of orders had another structure, spin state or filling of the orbitals than the ground state, so their energies don't measure the coupling of its spins.", "The crystal's relaxation began in space group R3 with 10 atoms in the primitive cell, and didn't keep that symmetry.", "Spins are parallel out to 3.19 Å, and opposed in all of the Mn2–Mn3 pairs at 3.25 Å and in none at 3.32 Å. The spins form (010) layers 1.8 to 2.3 Å apart, two up and two down.", "This is the lowest state found from 16 collinear starts. The list's distances and energies, per Mn, are from rougher runs with fewer k-points, on the structure to which parallel spins first relaxed. With the two compared states relaxed and with the full k-points, this state lies 21 meV per Mn below parallel spins. The order that is lowest in the list ends 5.2 meV per Mn above this one. The list leaves out further states, from +32 up.", "This order ends lower than in the list, after a relaxation that strains the crystal by up to 3.7% and shifts atoms by up to 0.16 Å.", "Parallel spins gain 59 meV per Mn by a distortion that changes the crystal's symmetry, to which an opposed order led, and the comparison allows for that.", "The electrons with a U may settle in several states, and this is the lowest that a search found in this cell. The orbitals with a U have less symmetry than the starting structure, and the atoms were free to follow."]}}